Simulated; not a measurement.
{"material": "amorphous B₆₁Si₂₀C₁₄N₅ at 2.102 g/cm³", "family": "covalent amorphous films", "design": {"base": "B", "second": "N", "second_percent": 5, "third": "C", "third_percent": 14, "fourth": "Si", "fourth_percent": 20, "packing": 82}, "nominal_atomic_percent": {"B": 61.0, "C": 14.0, "N": 5.0, "Si": 20.0}, "method": "One cell of this glass, which learned potentials quenched from the melt and DFT then relaxed. One cell's values scatter about the glass's. Springs hindered gas molecules from forming while it was hot, and where there is Si they also hinder any O from bonding to C or H. The density is an input. So fast a quench leaves far more dangling bonds than a real film has, and the composition may really crystallise or unmix. VASP then calculated the cells in r²SCAN+rVV10 at one k-point, without spin. A cell counts as relaxed if no force is over 0.15 eV/Å. A learned potential proposes how the ions follow a strain or a field, and directions in which it slides are pinned. That can leave one cell's modulus a fifth too high. The moduli are Voigt's averages, an upper bound. Neighbours are counted within 0.4 Å of the sum of their covalent radii but not across four-membered rings, and their means are over the atoms other than hydrogen. The mean bond length averages each kind of bond's median, and leaves out bonds to hydrogen. The formation energy is from the elements' crystals and molecules, whose runs had their own cutoff and k-meshes, with no correction. The electrons' responses are plain r²SCAN's. The spectrum is of independent electrons on a finer mesh, with the empty bands raised by HSE06's shift. The index is at 633 nm, from ε∞ in a finite field, with that spectrum's dispersion. A defect's absorption can pull a cell's index below √ε∞.", "check_against_measurements": {"summary": "Against measurements on deposited films, at their measured densities, this method's mean error, and its root-mean-square error in a change, were: Young's modulus 15% high and 31% (9 cases, and 4 with no value); index 31% high and 76% (10 cases, and 7 with no value); dielectric constant κ 4% low and 23% (13 cases, and 1 with no value). Over amorphous materials of all sorts, they were 1% high and 2% for 50 bond lengths, and 1% high and 13% for 53 coordination numbers. The index did no better than predicting no change. No formation energy or thermal conductivity was compared.", "properties": {"Young's modulus": {"bar": "missed, with an error in a change of 31%, against a bar of 22% and 143% for predicting no change", "least_change_taken_as_resolved": "37%"}, "dielectric constant κ": {"bar": "missed, with an error in a change of 23%, against a bar of 15% and 40% for predicting no change", "least_change_taken_as_resolved": "27%"}, "mean bond length": {"bar": "missed, with an error in a change of 2.7% among films, against a bar of 2% and 22% for predicting no change", "least_change_taken_as_resolved": "4%"}, "mean coordination number": {"bar": "missed, with an error in a change of 13% (15% among films), against a bar of 10% and 69% for predicting no change", "least_change_taken_as_resolved": "17%"}}, "failed": {"refractive index": "an error in a change of 76%, against a bar of 3.5% and 18% for predicting no change"}}, "atoms_in_the_cell": {"B": 61, "C": 14, "N": 5, "Si": 20}, "density_g_per_cm3": 2.102, "mean_coordination": 4.46, "mean_bond_length_angstrom": 1.83, "formation_energy_ev_per_atom": 0.233, "pressure_gpa": -5.465, "failures": ["It gave no elastic constants. The learned potential, which proposes the ions' moves, kept sliding into other minima."], "structure_from_the_learned_potential": {"cubic_cell_side_angstrom": 10.485, "positions_angstrom": {"B": [[6.614, 4.217, 7.032], [6.697, 8.792, 6.085], [6.92, 4.599, 2.79], [0.956, 5.618, 4.767], [9.441, 9.263, 5.81], [8.362, 2.564, 3.474], [0.67, 2.871, 7.147], [0.469, 8.07, 10.062], [1.171, 0.399, 2.593], [2.29, 7.401, 6.49], [4.269, 3.896, 4.663], [3.916, 5.531, 4.894], [8.801, 6.85, 0.993], [4.02, 8.679, 5.345], [5.344, 9.709, 3.07], [1.873, 8.111, 0.719], [7.928, 7.385, 5.131], [1.503, 9.561, 4.933], [3.451, 9.753, 3.552], [0.249, 0.436, 8.363], [7.685, 3.94, 9.523], [6.695, 5.259, 9.455], [5.607, 8.892, 7.496], [9.606, 6.302, 2.393], [2.582, 8.7, 7.594], [1.211, 6.426, 0.236], [4.177, 8.418, 8.398], [9.857, 6.735, 10.041], [0.641, 0.761, 6.561], [4.364, 8.303, 3.589], [6.564, 9.645, 9.017], [0.688, 5.568, 1.973], [0.913, 6.354, 6.261], [7.802, 5.058, 8.068], [9.894, 5.517, 0.804], [10.101, 0.954, 4.398], [0.119, 2.799, 2.561], [3.939, 6.636, 6.241], [0.412, 9.103, 0.994], [5.015, 6.964, 7.733], [4.143, 1.954, 3.314], [5.749, 8.745, 4.545], [0.502, 6.992, 3.117], [10.443, 6.916, 4.797], [9.365, 8.327, 0.404], [10.098, 7.61, 6.835], [7.452, 9.625, 7.712], [6.262, 9.758, 1.65], [5.302, 0.513, 5.165], [6.097, 3.715, 8.738], [6.031, 5.534, 7.958], [9.973, 1.863, 7.816], [3.305, 6.963, 7.944], [2.444, 5.999, 5.568], [8.178, 5.553, 1.984], [1.281, 8.426, 2.428], [1.964, 6.809, 1.996], [4.971, 7.044, 4.906], [7.653, 3.268, 7.985], [5.378, 5.147, 2.168], [9.747, 8.14, 2.141]], "C": [[0.122, 10.294, 5.406], [4.471, 0.487, 3.762], [2.542, 8.903, 5.954], [5.243, 9.575, 5.938], [6.527, 7.431, 5.082], [1.008, 4.263, 4.095], [0.721, 1.631, 3.432], [0.79, 4.195, 2.736], [9.139, 2.568, 1.986], [7.99, 9.768, 6.314], [0.594, 0.225, 1.087], [9.328, 7.763, 5.367], [8.427, 1.941, 7.637], [1.867, 9.656, 3.322]], "N": [[6.216, 1.574, 5.54], [7.293, 3.523, 3.719], [8.792, 1.59, 4.518], [3.422, 2.804, 4.303], [1.373, 2.021, 6.244]], "Si": [[4.56, 3.257, 1.624], [8.692, 3.902, 0.74], [7.829, 1.136, 5.997], [9.323, 0.949, 0.991], [7.028, 8.48, 0.153], [6.507, 6.186, 0.689], [3.302, 9.343, 10.085], [2.788, 3.09, 10.307], [8.278, 9.613, 1.974], [2.311, 5.417, 9.285], [5.47, 0.13, 10.441], [8.736, 0.647, 9.035], [1.722, 2.624, 4.625], [6.184, 3.343, 5.183], [4.983, 2.458, 9.883], [0.833, 4.793, 7.624], [0.663, 8.909, 8.206], [1.612, 0.762, 10.018], [3.903, 6.381, 2.919], [9.435, 6.195, 8.136]]}}, "structure_relaxed_by_dft": {"cubic_cell_side_angstrom": 10.485, "positions_angstrom": {"B": [[6.63, 4.146, 6.966], [6.743, 8.81, 6.119], [6.934, 4.55, 2.768], [1.069, 5.575, 4.767], [9.458, 9.273, 5.803], [8.363, 2.521, 3.458], [0.675, 2.94, 7.226], [0.401, 8.035, 10.102], [1.181, 0.396, 2.602], [2.191, 7.467, 6.504], [4.291, 3.889, 4.665], [3.938, 5.532, 4.93], [8.585, 6.684, 0.778], [4.041, 8.68, 5.383], [5.267, 9.73, 3.015], [1.809, 8.066, 0.738], [7.966, 7.406, 5.16], [1.525, 9.61, 4.963], [3.43, 9.782, 3.587], [0.269, 0.426, 8.382], [7.694, 3.947, 9.471], [6.665, 5.246, 9.402], [5.611, 9.09, 7.462], [9.509, 6.444, 2.282], [2.624, 8.708, 7.647], [1.135, 6.389, 0.265], [4.275, 8.418, 8.396], [9.806, 6.71, 10.019], [0.631, 0.77, 6.598], [4.371, 8.32, 3.62], [7.053, 9.838, 9.14], [0.602, 5.57, 1.975], [0.946, 6.323, 6.21], [7.764, 5.088, 8.007], [9.837, 5.464, 0.771], [10.119, 0.958, 4.419], [0.101, 2.782, 2.565], [3.903, 6.627, 6.255], [0.411, 9.097, 1.034], [4.86, 6.681, 7.829], [4.156, 1.971, 3.294], [5.732, 8.733, 4.59], [0.395, 7.014, 3.114], [0.014, 6.904, 4.8], [9.324, 8.225, 0.563], [10.133, 7.62, 6.901], [7.345, 9.403, 7.624], [6.246, 9.84, 1.673], [5.309, 0.534, 5.127], [6.113, 3.678, 8.668], [5.988, 5.42, 7.887], [10.014, 1.888, 7.849], [3.255, 7.01, 7.944], [2.477, 6.082, 5.51], [8.132, 5.532, 1.894], [1.27, 8.435, 2.473], [1.913, 6.779, 2.032], [4.983, 7.025, 4.969], [7.691, 3.271, 7.953], [5.439, 5.194, 2.122], [9.845, 8.243, 2.272]], "C": [[0.14, 10.297, 5.424], [4.441, 0.497, 3.74], [2.564, 8.943, 5.981], [5.256, 9.628, 5.905], [6.549, 7.473, 5.08], [1.017, 4.258, 4.057], [0.712, 1.614, 3.425], [0.736, 4.187, 2.714], [9.132, 2.538, 1.991], [8.025, 9.766, 6.29], [0.629, 0.209, 1.096], [9.385, 7.732, 5.421], [8.467, 1.93, 7.637], [1.874, 9.653, 3.35]], "N": [[6.238, 1.566, 5.508], [7.297, 3.494, 3.692], [8.806, 1.578, 4.528], [3.408, 2.823, 4.268], [1.311, 2.06, 6.265]], "Si": [[4.614, 3.225, 1.576], [8.666, 3.844, 0.728], [7.856, 1.116, 6.017], [9.359, 0.945, 0.987], [6.949, 8.52, 0.204], [6.435, 6.225, 0.576], [3.104, 9.192, 9.918], [2.803, 3.063, 10.363], [8.286, 9.625, 1.975], [2.269, 5.36, 9.321], [5.964, 0.425, 10.483], [8.725, 0.678, 9.093], [1.71, 2.62, 4.616], [6.2, 3.325, 5.139], [4.994, 2.47, 9.818], [0.737, 4.849, 7.651], [0.628, 8.916, 8.275], [1.626, 0.777, 10.033], [3.93, 6.356, 2.96], [9.384, 6.2, 8.131]]}}, "run_times": ["melt and quenches on learned NEPs in LAMMPS, and an anneal on PET-MAD-S 1.6, 6 runs (100 atoms): 3,535 to 5,579 s each on 4 vCPUs (AMD EPYC, Intel Xeon).", "r²SCAN+rVV10 relaxation in VASP, 6 runs (100 atoms): 476 to 1,364 s each on 16 vCPUs (AMD EPYC, Intel Xeon).", "r²SCAN response to a field in VASP, with no result, 2 runs: 42 to 3,054 s each on 16 vCPUs (AMD EPYC, Intel Xeon).", "r²SCAN+rVV10 elastic constants in VASP, 5 runs (100 atoms): 485 to 1,145 s each on 16 vCPUs (AMD EPYC, Intel Xeon).", "HSE06 levels in VASP, 4 runs (100 atoms): 92 to 257 s each on 16 vCPUs (AMD EPYC, Intel Xeon).", "r²SCAN optical spectrum in VASP, 4 runs (100 atoms): 318 to 451 s each on 16 vCPUs (AMD EPYC).", "r²SCAN response to a field in VASP, 2 runs (100 atoms): 1,029 to 1,574 s each on 16 vCPUs (AMD EPYC, Intel Xeon).", "r²SCAN response to a field in VASP (again, by damped steps, as the Born charges had missed their sum rule) (100 atoms): 3,950 s on 16 vCPUs (AMD EPYC).", "r²SCAN+rVV10 force constants in VASP, 2 runs (100 atoms): 477 to 557 s each on 16 vCPUs (AMD EPYC, Intel Xeon).", "r²SCAN+rVV10 elastic constants in VASP, with no result: 274 s on 16 vCPUs (Intel Xeon)."]}